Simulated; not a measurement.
{"formula": "Fe2Rh3Zn", "space_group": "P4/mmm", "property": "Bader charges", "method": {"name": "r²SCAN, with Bader's analysis of the density", "program": "our DFT code", "known_error": "In our tests on over 100 crystals, our DFT code's and VASP's mean charges of an element differed by 0.01 e in the median, and by about 0.3 e at most, in perchlorates, where our DFT code's match a calculation with all the electrons."}, "notes": ["A Bader charge is not an oxidation state: in a salt it's usually smaller, and in an alloy it also counts how the atoms share the space.", "Our own script averages the atoms' charges, and gives any maximum of the density on a bond between two like atoms of a non-metal or metalloid to those atoms.", "Electrons between the atoms, as in an electride, count as an atom's unless the density has a maximum there.", "The remaining notes are on the crystal's structure and ground state.", "r²SCAN can give a metal moments that are too large, or that the real one lacks, and can choose the wrong order."], "caution": "The crystal's structure or ground state is in some doubt; see the notes after the results.", "structure": {"cell": {"a": 3.001, "c": 8.918}, "sites": [["Fe", "2g", 0, 0, 0.1707], ["Rh", "1c", 0.5, 0.5, 0], ["Rh", "2h", 0.5, 0.5, 0.3288], ["Zn", "1b", 0, 0, 0.5]], "relaxed_in": "r²SCAN", "starting_structure": "a calculated one from the Alexandria database"}, "values": {"mean_charges_e": {"Fe": 0.72, "Rh": -0.62, "Zn": 0.41}, "mean_basin_volumes_Å3": {"Fe": 10.1, "Rh": 16.4, "Zn": 10.8}}, "ground_state": {"method": "r²SCAN", "program": "our DFT code", "energy_above_hull_meV_per_atom": 0, "magnetic_order": "ferromagnetic"}, "notes_on_the_results": {"notes": ["The remaining notes are on the crystal's structure and ground state.", "The ground state leaves out spin–orbit coupling, which is strong on Rh, and can change or remove the moments, and with them the order and any gap."]}, "run_times": {"this_property": ["Our DFT code, r²SCAN single point with Bader charges (6 atoms, 1,024 k-points, spin-polarised): 44 s on 4 vCPUs (AMD EPYC)."]}}